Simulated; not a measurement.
{"formula": "TiCuGa", "space_group": "P6_3/mmc", "property": "a calculation that gave no result", "of": {"calculation": "magnetocrystalline anisotropy", "settings": {"functional": "r2SCAN", "self-consistent": false}}, "method": {"name": "magnetocrystalline anisotropy, for the crystal as relaxed in r²SCAN", "program": "dft"}, "notes": ["The remaining notes are on the crystal's structure and ground state.", "r²SCAN can give a metal moments that are too large, or that the real one lacks, and can choose the wrong order."], "structure": {"cell": {"a": 4.159, "c": 5.748}, "sites": [["Ti", "2a", 0, 0, 0], ["Cu", "2c", "1/3", "2/3", 0.25], ["Ga", "2d", "1/3", "2/3", 0.75]], "relaxed_in": "r²SCAN", "starting_structure": "a calculated one from the Alexandria database"}, "ground_state": {"method": "r²SCAN", "program": "dft", "energy_above_hull_meV_per_atom": 0, "magnetic_order": "antiferromagnetic"}, "notes_on_the_results": {"notes": ["The anisotropy is not settled, since the spins' response to spin–orbit coupling could not be solved."]}, "run_times": {"this_calculation": ["r²SCAN single point with force-theorem magnetic anisotropy, stopped by an error (12 atoms, 315 k-points, spin-polarised): 37 s on 16 vCPUs (AMD EPYC)."]}}